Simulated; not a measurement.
{"formula": "Rb4KH5", "space_group": "Immm", "property": "band gap", "method": {"name": "HSE06, without phonons or spin–orbit coupling, but for the values that name the coupling", "program": "dft", "known_error": "In our tests on 150 semiconductors to which it gave 1 to 4 eV, HSE06 missed the measured gap by 0.3 eV on average, and was up to about 1 eV too narrow in ionic ones."}, "notes": ["Coordinates of k are in the reciprocal axes of the conventional cell."], "structure": {"cell": {"a": 4.151, "b": 5.893, "c": 20.83}, "sites": [["Rb", "4i", 0, 0, 0.1979], ["Rb", "4i", 0, 0, 0.4013], ["K", "2a", 0, 0, 0], ["H", "2d", 0.5, 0, 0.5], ["H", "4j", 0.5, 0, 0.0941], ["H", "4j", 0.5, 0, 0.2989]], "relaxed_in": "r²SCAN+rVV10", "starting_structure": "a calculated one from the Alexandria database"}, "values": {"band_gap_eV": 3.97, "gap_type": "direct", "valence_top_at": "zone-boundary point k = (0.5, 0.5, 0)", "conduction_bottom_at": "zone-boundary point k = (0.5, 0.5, 0)", "least_direct_gap_eV": 3.97, "band_gap_with_spin_orbit_eV": 3.97}, "ground_state": {"method": "r²SCAN+rVV10", "program": "dft", "energy_above_hull_meV_per_atom": 3, "band_gap_eV": 3.3, "magnetic_order": "none"}, "notes_on_the_results": {"notes": ["Spin–orbit coupling doesn't change the gap in r²SCAN on this structure, and so is taken not to change HSE06's."]}, "run_times": {"this_property": ["HSE06 single point with band energies (10 atoms, 25 k-points, bands at 5 k-points): 17 s on 16 vCPUs (Intel Xeon).", "r²SCAN single point, 2 runs (10 atoms): 9 s (40 k-points) and 11 s (200 k-points) on 4 vCPUs (Intel Xeon).", "r²SCAN single point with band energies, 2 runs (10 atoms, 40 k-points): 12 s (bands at 30 k-points) and 15 s (bands at 61 k-points) on 4 vCPUs (Intel Xeon).", "r²SCAN+SOC single point with band energies (10 atoms, 40 k-points, with a search for the band edges over many further k-points): 6 s on 16 vCPUs (AMD EPYC).", "Together these used 9.3 vCPU-minutes.", "Of these, the runs added for a study of the band edges with spin–orbit coupling (methods run: r²SCAN, r²SCAN+SOC) used 4.7 vCPU-minutes.", "A calculation may also rest on runs that weren't added for it."]}}